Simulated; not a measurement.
{"formula": "HfTi2Al2", "space_group": "P4/mbm", "property": "a calculation that gave no result", "of": {"calculation": "magnetocrystalline anisotropy", "settings": {"functional": "r2SCAN", "self-consistent": false}}, "method": {"name": "magnetocrystalline anisotropy, for the crystal as relaxed in r²SCAN", "program": "dft"}, "notes": ["The remaining notes are on the crystal's structure and ground state.", "r²SCAN can give a metal moments that are too large, or that the real one lacks, and can choose the wrong order."], "structure": {"cell": {"a": 7.419, "c": 3.223}, "sites": [["Hf", "2a", 0, 0, 0], ["Ti", "4h", 0.1753, 0.6753, 0.5], ["Al", "4g", 0.3778, 0.8778, 0]], "relaxed_in": "r²SCAN", "starting_structure": "a calculated one from the Alexandria database"}, "ground_state": {"method": "r²SCAN", "program": "dft", "energy_above_hull_meV_per_atom": 65, "magnetic_order": "antiferromagnetic"}, "notes_on_the_results": {"notes": ["The anisotropy is not settled, since the spins' response to spin–orbit coupling could not be solved."]}, "run_times": {"this_calculation": ["r²SCAN single point with force-theorem magnetic anisotropy, stopped by an error (20 atoms, 108 k-points, spin-polarised): 38 s on 16 vCPUs (AMD EPYC)."]}}